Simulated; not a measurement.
{"formula": "NaAlP", "space_group": "C2/m", "property": "electric field gradients and quadrupole couplings", "method": {"name": "r²SCAN", "program": "dft", "known_error": "In our tests on 74 crystals, 83 quadrupole couplings of various elements lay typically 10% from the measured ones, and within 25% four times in five, though small ones can be far off."}, "notes": ["The gradients are for atoms at rest. Vzz is the tensor's principal value of largest size. A coupling is the size of eQVzz/h, for the isotope's tabulated quadrupole moment Q (Stone, IAEA, INDC(NDS)-0833, 2021)."], "caution": "Some of these results are doubtful; see the notes after them.", "values": {"sites": {"Na": {"Vzz_1e21_V_per_m2": 0.54, "asymmetry": 0.86, "isotope": "23Na", "quadrupole_coupling_size_MHz": 1.35, "highest_NQR_line_MHz": 0.754}, "Al": {"Vzz_1e21_V_per_m2": -2.42, "asymmetry": 0.34, "Vzz_axis": "towards a neighbouring Al", "isotope": "27Al", "quadrupole_coupling_size_MHz": 8.57, "highest_NQR_line_MHz": 2.51}, "P": {"Vzz_1e21_V_per_m2": -1.08, "asymmetry": 0.37}}}, "structure": {"cell": {"a": 9.658, "b": 3.863, "c": 7.054, "beta": 100.74}, "sites": [["Na", "4i", 0.1238, 0, 0.345], ["Al", "4i", 0.3746, 0, 0.0499], ["P", "4i", 0.1792, 0, 0.7698]], "relaxed_in": "r²SCAN", "starting_structure": "a calculated one from the Alexandria database"}, "ground_state": {"method": "r²SCAN", "program": "dft", "energy_above_hull_meV_per_atom": 12, "magnetic_order": "none"}, "notes_on_the_results": {"notes": ["By Löwdin's projections, Al's p orbital along the axis of Vzz holds 0.81 electrons, and the two across it 0.57 each on average. These counts move charge from anions to cations, so they compare only between sites with like neighbours, and to about 0.03 electron. In our tests such counts followed large changes of a gradient, but not always those of about 10%.", "Where the asymmetry is near 1, Vzz's sign and axis say little.", "The remaining notes are on the crystal's structure and ground state.", "At its size, the gap in r²SCAN is typically 20 to 40% too narrow, by our tests, and can be under half the real one."]}, "run_times": {"this_property": ["r²SCAN single point with electric field gradients (6 atoms, 300 k-points): 7 s on 4 vCPUs (Intel Xeon).", "r²SCAN single point (6 atoms, 300 k-points): 10 s on 4 vCPUs (Intel Xeon).", "Together these used 68 vCPU-seconds."]}}